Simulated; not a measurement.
{"formula": "Fe7Co", "space_group": "Immm", "property": "optical response and colour of a metal", "method": {"name": "r²SCAN", "program": "dft", "known_error": "In our tests on 21 metals, its reflectance near 633 nm missed the measured one by 4 percentage points in the median, but by 19 to 28 in copper, TiN and AuAl₂, and in an earlier test by 38 in VN."}, "notes": ["The spectrum is that of independent particles, without local fields or spin–orbit coupling. The free electrons' damping isn't calculated, but taken as 0.1 eV. The transitions between bands are smeared by 0.1 eV, and their lifetimes, which would smooth peaks and dips, are left out.", "A reflectance is a flat surface's at normal incidence, and the colour is that of its mirror reflection in daylight. They and ε are means over polarisations. The film is free-standing and has that mean ε, and the sunlight is AM1.5G. The sphere is far smaller than the wavelength, and a value for a range is a mean over photon energy. The dip is the lowest clear local minimum from 390 to 750 nm, and its place is only rough.", "These are the figures of the magnetic order that is given, and can change much with that order. The plasma energy and colour can be far off if the moments are false.", "The lowest plasmon is taken as the first energy at which ε₁ rises through zero with an ε₂ under 2, or under 5 if that zero is sharp. The strongest peak of energy loss can lie far higher.", "The remaining notes are on the crystal's structure and ground state.", "r²SCAN puts the magnetic metals Cr, Fe and Co too low in energy beside many of their compounds, so one that has been made can seem unstable, most of all where that element is among its competing phases.", "r²SCAN can give a metal moments that are too large, or that the real one lacks, and can choose the wrong order."], "structure": {"cell": {"a": 2.846, "b": 4.043, "c": 16.128}, "sites": [["Fe", "2a", 0, 0, 0], ["Fe", "4i", 0, 0, 0.2501], ["Fe", "4j", 0.5, 0, 0.1258], ["Fe", "4j", 0.5, 0, 0.3768], ["Co", "2c", 0.5, 0.5, 0]], "relaxed_in": "r²SCAN", "starting_structure": "a calculated one from the Alexandria database"}, "values": {"unscreened_plasma_energy_of_free_electrons_eV": 6.29, "least_unscreened_plasma_energy_over_polarisations_eV": 6.02, "polarisation_of_plasmon_and_onset": "none, as they are those of the mean ε", "lowest_plasmon_eV": 7.04, "interband_onset_eV": null, "reflectance_percent": {"450 nm": 50, "550 nm": 52, "633 nm": 54, "650 nm": 55}, "permittivity_at_633_nm": {"ε1": -1.5, "ε2": 19}, "dip_in_reflectance": {"wavelength_nm": 410, "reflectance_percent": 49}, "interband_ε2": {"0.5 eV": 21, "0.75 eV": 17, "1 eV": 20, "1.25 eV": 21, "1.5 eV": 21, "2 eV": 18, "3 eV": 16, "5 eV": 6.0}, "plasmonic_quality_−ε1/ε2_at_633_nm": 0.08, "colour_CIELAB": {"L*": 77, "a*": 1, "b*": 2, "C*": 2}, "sunlight_absorbed_by_an_opaque_piece_percent": 39, "daylight_through_a_10_nm_film_percent": 25, "width_of_hyperbolic_range_eV": 0.0, "absorption_of_a_small_sphere_in_water_um2_per_um3": {"400 to 700 nm": 15, "700 to 1350 nm": 6.1}, "mean_interband_ε2_from_800_to_2500_nm": 19}, "ground_state": {"method": "r²SCAN", "program": "dft", "energy_above_hull_meV_per_atom": 3, "magnetic_order": "ferromagnetic"}, "notes_on_the_results": {"notes": ["The free electrons' plasma energy is 6.29 eV (6.5 along a, 6.3 along b and 6.0 along c). The mean ε₁ first rises through zero at 2.33 eV, but with an ε₂ of 17 that is too damped to count as a plasmon. The lowest zero that is sharp, or has little loss, is the plasmon at 7.04 eV. By axis, the lowest plasmons are: 7.04 eV (a zero at 2.52 eV is too damped) along a, 7.05 eV (a zero at 2.27 eV is too damped) along b and 7.04 eV (a zero at 2.32 eV is too damped) along c.", "Up to 8 eV, the mean ε₂ of the transitions between bands has local peaks of 21 at 1.3 eV and 6.2 at 7.7 eV. It is already over 1 at 0.3 eV, the lowest energy that is looked at, so no onset is given. A clear window, in which it stays under 1 just above the plasmon, is looked for only where the plasmon lies under 5 eV.", "The absorption of a small sphere of it in water has no strong, clear peak between 0.5 and 5 eV, but rises to 81 μm² per μm³ by 5 eV. The sphere's plasmon needs ε₁ near −3.5 and a small ε₂.", "From 2.27 eV to 2.52 eV, ε₁ is negative for one polarisation and positive for another, and that is the widest of several such stretches. But to count as hyperbolic it has to be larger in size than ε₂ in both, and no such range is 0.05 eV wide. Within that stretch it comes nearest at 2.33 eV, where ε is −0.27 + 17i along a, 0.27 + 17i along b and 0.04 + 17i along c."]}, "run_times": {"this_property": ["r²SCAN single point with independent-particle optics (8 atoms, 960 k-points, 71 empty bands, spin-polarised): 16 min on 16 vCPUs (AMD EPYC)."]}}